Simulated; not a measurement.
{"formula": "SrSi", "space_group": "Cmcm", "property": "relaxed structure and formation energy", "method": {"name": "r²SCAN", "program": "dft", "known_error": "On alloys and other crystals with few anions or none in our tests, it missed measured formation enthalpies by 0.05 eV per atom and volumes by 1.5% on average. Its competing phases and elements may have used any of our builds. Put on one zero, their energies agreed within 0.13 meV per atom in nine of ten, but about one magnetic run in fifty ended in another state."}, "notes": ["A learned potential took the relaxation's first steps, and DFT finished it. No distortion of lower symmetry was looked for, except any that an order of spins or orbitals brings, so the crystal may be unstable against one.", "The hull is built from a list of measured and predicted phases of these elements, in the same method. Most of those were relaxed by a learned potential and then loosely by DFT, which in a few left the potential's cell as it was.", "The states at the Fermi level are averaged over about 0.1 eV.", "A label such as Sr1 counts that element's sites, in the structure's order.", "A crystal with this formula and space group has been made, but this one began from another, predicted structure, and needn't have the same arrangement of atoms.", "The formation energy is relative to fcc Sr (ferromagnetic in r²SCAN, unlike the real metal; the moments lower that metal by about 8 meV per Sr atom) and diamond Si."], "values": {"formation_energy_eV_per_atom": -0.527, "energy_above_hull_meV_per_atom": 20, "cohesive_energy_eV_per_atom": 3.76, "band_gap_eV": 0.0, "states_at_fermi_level_per_eV_per_atom": 0.42, "unenhanced_sommerfeld_coefficient_mJ_per_K2_per_mol_of_atoms": 0.98, "density_g_per_cm3": 3.45, "volume_Å3_per_atom": 27.84, "magnetic_order": "none", "dimensions_of_bonding": 3, "is_polar": false, "nearest_neighbours_Å": {"Si–Si": 2.43, "Sr–Si": 3.27}, "neighbours": {"Sr1": "8 Si at 3.27 Å and 7 Sr at 3.63 to 4.15 Å", "Sr2": "6 Si (4 at 3.30 and 2 at 3.37 Å) and 9 Sr at 3.75 to 4.20 Å", "Si": "2 Si at 2.43 and 2.54 Å (112° apart) and 7 Sr (4 at 3.27, 2 at 3.30 and 1 at 3.37 Å)"}, "lowest_mixture_of_other_formulas": [{"formula": "Sr5Si6", "space_group": "Cmmm", "share_of_atoms": 0.733, "formation_energy_eV_per_atom": -0.503, "structure_is_from": "Alexandria"}, {"formula": "Sr5Si3", "space_group": "I4/mcm", "share_of_atoms": 0.267, "formation_energy_eV_per_atom": -0.482, "structure_is_from": "the Materials Project"}], "energy_above_that_mixture_meV_per_atom": -30}, "measured": ["Measured on SrSi (CrB type (CaSi isotype), Cmcm): density 3.47 g/cm³ (single crystal, X-ray density).", "Measured on SrSi (CrB type (CaSi isotype), Cmcm): density 3.39 g/cm³ (single crystal)."], "structure": {"cell": {"a": 4.82, "b": 13.698, "c": 6.746}, "sites": [["Sr", "4c", 0, 0.0485, 0.25], ["Sr", "4c", 0, 0.7748, 0.25], ["Si", "8f", 0, 0.4139, 0.0697]], "relaxed_in": "r²SCAN", "before_relaxation": {"source": "a calculated one from the Alexandria database", "space_group": "Cmcm", "cell": {"a": 4.824, "b": 13.729, "c": 6.737}, "sites": [["Sr", "4c", 0, 0.0496, 0.25], ["Sr", "4c", 0, 0.7748, 0.25], ["Si", "8f", 0, 0.414, 0.0689]]}}, "notes_on_the_results": {"notes": ["The crystal lies 20 meV per atom above another structure of this formula, a measured one (COD 1538529) in space group Cmcm too but with its atoms arranged differently. That structure has a formation energy of −0.547 eV per atom and 27.7 Å³ per atom, and is listed with 4 atoms in its primitive cell. On its own mesh of k-points, that structure's gap is zero in r²SCAN.", "No lower state came from starting with parallel or opposed spins."]}, "run_times": {"relaxation_and_ground_state": ["The learned potential PET-MAD, first guess at the structure, which DFT may not use (8 atoms): 16 s on 4 vCPUs (AMD EPYC).", "r²SCAN single point, 8 runs (8 atoms): from 14 s (48 k-points, spin-polarised) to 42 s (144 k-points, spin-polarised, light settings) on 4 vCPUs (Intel Xeon), summing to 3.1 min.", "r²SCAN single point, 2 runs (16 atoms, 72 k-points, spin-polarised, light settings): 5 to 10 s each on 16 vCPUs.", "r²SCAN relaxation (8 atoms, 160 k-points, 5 steps): 6 s on 16 vCPUs (Intel Xeon).", "r²SCAN single point with band energies (8 atoms, 192 k-points, bands at 190 k-points): 9 s on 16 vCPUs (Intel Xeon).", "Together these used 21 vCPU-minutes."]}}